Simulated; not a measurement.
{"formula": "K3In2P3", "space_group": "Cmcm", "property": "band gap under pressure", "method": {"name": "r²SCAN+rVV10, from cells of slightly less and more volume with the shape and atoms relaxed, at 0 K", "program": "dft", "known_error": "In our tests of r²SCAN on nine mostly stiff crystals without moments, the gap's dE/d ln V was on average 1.0 eV from the measured one and its dE/dP 7 meV per GPa, though a soft crystal's error per GPa can be many times that."}, "notes": ["The remaining notes are on the crystal's structure and ground state.", "The gap in r²SCAN+rVV10 is typically 20 to 30% too narrow, by our tests."], "caution": "Some of these results are doubtful; see the notes after them.", "values": {"gap_slope_with_pressure_meV_per_GPa": 19.6, "gap_slope_with_log_volume_eV": -0.53, "least_direct_gap_slope_with_log_volume_eV": -0.53, "hydrostatic_bulk_modulus_GPa": 27.1}, "structure": {"cell": {"a": 19.501, "b": 7.399, "c": 6.491}, "sites": [["K", "4c", 0, 0.1247, 0.25], ["K", "8g", 0.1838, 0.8433, 0.25], ["In", "8e", 0.4131, 0, 0], ["P", "4c", 0, 0.6875, 0.25], ["P", "8g", 0.1509, 0.2962, 0.25]], "relaxed_in": "r²SCAN+rVV10", "starting_structure": "a calculated one from the Open Quantum Materials Database"}, "ground_state": {"method": "r²SCAN+rVV10", "program": "dft", "energy_above_hull_meV_per_atom": 24, "band_gap_eV": 1.5, "magnetic_order": "none"}, "notes_on_the_results": {"notes": ["With 2% less and more volume (steps of 0.02 in ln V), and the shape and atoms relaxed, the pressure changes by +0.57 and −0.51 GPa, which is a bulk modulus of 27.1 GPa. Each 1% of volume changes a by 0.39%, b by 0.31% and c by 0.30%.", "The r²SCAN+rVV10 gap changes by +10 meV when squeezed and by −11 meV when stretched, so dE/d ln V is −0.53 eV and dE/dP is 19.6 meV per GPa.", "The gap stays direct, so the least direct gap has nearly the same slope.", "A slope of under 1 eV in the volume is within the method's error, so even its sign is unsure.", "The remaining notes are on the crystal's structure and ground state.", "The crystal's relaxation began in space group P2_1/m with 16 atoms in the primitive cell, and ended within 0.03 Å of the higher symmetry of space group Cmcm."]}, "run_times": {"this_property": ["r²SCAN+rVV10 relaxation in a fixed cell, 7 runs (16 atoms, 90 k-points): from 13 s (1 step) to 38 s (4 steps) on 16 vCPUs, summing to 2.8 min.", "r²SCAN+rVV10 single point with band energies, 3 runs (16 atoms, 24 k-points): from 8 s (bands at 37 k-points) to 11 s (bands at 38 k-points) on 16 vCPUs (Intel Xeon), summing to 28 s.", "Together these used 52 vCPU-minutes."]}}